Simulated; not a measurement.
{"formula": "Cs2KMnF6", "space_group": "I4/mmm", "property": "lattice thermal conductivity", "of": {"temperature_K": 600}, "method": {"name": "the phonons' Boltzmann equation with three-phonon, four-phonon and isotope scattering but none by spins, and wave-like tunnelling between branches, on forces from r²SCAN+U", "program": "The DFT code, phono3py 4.13 and FourPhonon 1.3, with our own scripts for the force constants", "known_error": "In our tests near 300 K, some in PBEsol, crystals that were too anharmonic for this method or had imaginary modes came out at 0.3 to 4 times the measured value."}, "notes": ["The crystal is taken as perfectly ordered, and any mixing of its elements on one kind of site, as in a solid solution, would usually lower the conductivity, and greatly if their masses differ widely.", "The forces are those of the ferromagnetic state that was calculated, at 0 K. Heat that the spins carry is left out, and so is their scattering of phonons. That scattering would lower the lattice's part, above all where the spins are disordered. In our test at 300 K, MnF₂, MnO and MnTe, and NiO and Fe₂O₃ with a U, came out at 0.7 to 1.4 times their measured conductivities, but Cr₂O₃ at 3.4 times.", "Wavevectors q are in the reciprocal axes of the conventional cell.", "The remaining notes are on the crystal's structure and ground state.", "In our tests on five chlorides and bromides, the gap in r²SCAN with a U was up to 1.5 eV too narrow. We have tested no fluoride, whose gap may be several eV too narrow.", "r²SCAN+U can choose the wrong magnetic order, or give one to a crystal that really has none."], "caution": "Some of these results are doubtful; see the notes after them.", "structure": {"cell": {"a": 6.293, "c": 9.332}, "sites": [["Cs", "4d", 0, 0.5, 0.25], ["K", "2a", 0, 0, 0], ["Mn", "2b", 0, 0, 0.5], ["F", "4e", 0, 0, 0.2743], ["F", "8h", 0.2893, 0.2893, 0]], "relaxed_in": "r²SCAN+U (U = 1.7 eV on Mn)", "starting_structure": "a calculated one from the Materials Project"}, "values": {"conductivity_W_per_m_K": null}, "ground_state": {"method": "r²SCAN+U", "program": "dft", "energy_above_hull_meV_per_atom": 0, "magnetic_order": "ferromagnetic", "kind_of_order_is_decided_in_this_method": false}, "notes_on_the_results": {"notes": ["The conductivity isn't settled, since in displacements as large as thermal motion's at 600 K the cubic forces are 32.2% of the harmonic ones, and we trust force constants of the lattice at rest only up to 30%. The fitted force constants give no imaginary phonon.", "Its phonons' widths are on average 22.2% of their frequencies, counting none as over 100%, where we trust this perturbation theory only up to 8%. Without four-phonon scattering, whose calculated rates are unsure once they are so high, the mean width would be 7.2%. The solution itself came to 0.56 W/(m K), as a mean over directions. That and the figures below may be far off, and count as no values. In our tests, crystals that were too anharmonic mostly came out at 0.4 to 0.9 times their measured conductivities, but CuI at 4 times. The force constants were fitted to the forces in 82 randomly displaced supercells, with Born charges found by perturbation theory with PBEsol+U, on the crystal as relaxed in that, with a U of 3.9 eV on Mn.", "By direction, the solution came to 0.57 W/(m K) in the plane of a and b, and 0.54 along c.", "The heat capacity is 2.18 MJ/(m³ K). In displacements as large as classical thermal motion's, the cubic forces are 32% of the harmonic ones. The strongest bonds set that figure, which says little of a loosely held atom. Over all the modes, most of which carry little heat, the phonons' widths are on average 22.2% of their frequencies, and would be 7.2% without four-phonon scattering. Four-phonon collisions make 36% of the scattering of those that carry the heat.", "Half of the heat is carried by phonons below 41 cm⁻¹, and nine tenths below 263, in a spectrum that reaches 591 and whose widest gap runs from 403 to 527. Half is carried by free paths of over 3.3 nm, in modes that hold 1.1% of the heat capacity. Half is carried by phonons that are faster than 1.9 km/s, and half by those that live longer than 1.8 ps. These medians follow whichever modes still carry the heat, so more scattering can raise them.", "By frequency, in steps of 50 cm⁻¹ from zero, the shares of the heat are 62, 17, 4, 4, 3, 4 and 2%, with 4% above 350. By branch, counted from the lowest at each wavevector, the first 6 carry 20, 23, 28, 1, 1 and 1%, and the other 24 together 26%.", "These are the 8 modes with the largest shares of the heat on this mesh of 810 wavevectors, each with its number of equivalent wavevectors, its frequency, speed and lifetime, and their joint share: branch 3 at q = (1/9, 0, 1/5), ×8, 34 cm⁻¹, 3.4 km/s, 3.9 ps, 5.4%; branch 3 at q = (1/9, 0, 0), ×4, 22 cm⁻¹, 3.6 km/s, 5.4 ps, 4.5%; branch 3 at q = (1/9, 1/9, 1/5), ×8, 40 cm⁻¹, 3.1 km/s, 3.0 ps, 3.1%; branch 3 at q = (0, 0, 1/5), ×2, 29 cm⁻¹, 3.7 km/s, 5.5 ps, 3.0%; branch 2 at q = (1/9, 0, 0), ×4, 14 cm⁻¹, 2.3 km/s, 8.2 ps, 2.8%; branch 2 at q = (1/9, 0, 1/5), ×8, 21 cm⁻¹, 2.1 km/s, 4.0 ps, 2.3%; branch 3 at q = (1/9, 1/9, 0), ×4, 33 cm⁻¹, 3.5 km/s, 3.3 ps, 2.2%; branch 3 at q = (2/9, 1/9, 1/5), ×16, 51 cm⁻¹, 2.5 km/s, 1.9 ps, 2.1%. The modes nearest Γ also stand for the longer waves that the mesh misses, so their shares, and those of the lowest frequencies, depend on the mesh. The four-phonon rates are sampled at random, so the lifetime and share of a mode that is scattered mostly that way can be far off.", "It would be 47% higher without four-phonon scattering, the same with one isotope of each element, and the same by relaxation times, which treat every collision as resisting the flow. Tunnelling between modes gives 48% of it, or 0.27 W/(m K), which is left out of the shares of the heat above. Our own correction for the longest sound waves, which phono3py's mesh samples poorly, gives 6% of the conductivity. In grains of 100 nm, whose walls scatter every phonon, it is 0.55 W/(m K), or 98% as much. That includes 0.27 W/(m K) of tunnelling, which was calculated again with the walls' scattering added to the modes' widths. Of the heat in those grains, tunnelling aside, half is carried below 44 cm⁻¹ and nine tenths below 275, and the lowest three branches carry 70%. With tunnelling, the conductivity within such a grain is 0.56 W/(m K) along a, 0.56 along b and 0.53 along c. Tunnelling isn't calculated again for the mean values without four-phonon scattering and with one isotope of each element, but is held at 0.27 W/(m K).", "By the fitted force constants, the lowest optical mode at Γ is 64 cm⁻¹, moving the atoms mostly along c, with 100% of its kinetic energy on Cs; and the lowest mode of the waves that double the cell, at the zone-boundary point q = (0, 0, 1), is 52 cm⁻¹, moving the atoms mostly perpendicular to c, with 95% of its kinetic energy on Cs. A mode can be low because its atoms are heavy, so these shares needn't show which atom is held most loosely.", "At 600 K its phonons are strongly damped. Heat then also shifts their frequencies, which is left out, and can change the value by a third or more.", "A separate calculation of its harmonic spectrum, by frozen waves, found no imaginary mode at its own wavevectors.", "The remaining notes are on the crystal's structure and ground state.", "The magnetic order is undecided, since the lowest states are too close to rank with confidence."]}, "run_times": {"this_property": ["Drawing of randomly displaced supercells: 1 s on 4 vCPUs (AMD EPYC).", "r²SCAN+U single point, 86 runs (spin-polarised): from 10 s (30 atoms, 9 k-points) to 46 s (30 atoms, 36 k-points) on 16 vCPUs (AMD EPYC), summing to 33 min.", "PBEsol+U single point, 5 runs (10 atoms, spin-polarised): from 8 s (75 k-points) to 16 s (200 k-points) on 4 vCPUs (AMD EPYC), summing to 49 s.", "PBEsol+U search for the lowest filling of the orbitals, 2 runs (10 atoms, 16 k-points, spin-polarised, light settings): 4 to 5 s each on 4 vCPUs (AMD EPYC).", "PBEsol+U relaxation (10 atoms, 75 k-points, spin-polarised, 5 steps): 15 s on 4 vCPUs (AMD EPYC).", "PBEsol+U single point with band energies, 3 runs (10 atoms, 200 k-points, spin-polarised): from 16 s (bands at 10 k-points) to 29 s (bands at 61 k-points) on 4 vCPUs (AMD EPYC), summing to 67 s.", "PBEsol+U DFPT permittivity and Born charges with their ground state (10 atoms, 75 k-points, further k-points of its own for the field's response, spin-polarised): 16 s on 16 vCPUs (AMD EPYC).", "phono3py and FourPhonon, phonon Boltzmann transport with three-phonon scattering and randomly sampled four-phonon processes, after a fit of force constants to given forces (10 atoms, 810 three-phonon q-points): 2.4 min on 16 vCPUs (AMD EPYC).", "Together these used 9.6 vCPU-hours."]}}